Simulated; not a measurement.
{"formula": "Ta3Cr3N", "space_group": "Fd-3m", "property": "a calculation that gave no result", "of": {"calculation": "quasi-harmonic phonons", "settings": {"functional": "r2SCAN", "axes": false}}, "method": {"name": "quasi-harmonic phonons, for the crystal as relaxed in r²SCAN", "program": "dft"}, "notes": ["The remaining notes are on the crystal's structure and ground state.", "r²SCAN can give a metal moments that are too large, or that the real one lacks, and can choose the wrong order.", "r²SCAN puts the magnetic metals Cr, Fe and Co too low in energy beside many of their compounds, so this crystal's energy above the hull may be too high."], "caution": "Some of these results are doubtful; see the notes after them.", "structure": {"origin_choice": 2, "cell": {"a": 11.407}, "sites": [["Ta", "48f", 0.4321, 0.125, 0.125], ["Cr", "16c", 0, 0, 0], ["Cr", "32e", 0.2042, 0.2042, 0.2042], ["N", "16d", 0.5, 0.5, 0.5]], "relaxed_in": "r²SCAN", "starting_structure": "a calculated one from the Materials Project"}, "ground_state": {"method": "r²SCAN", "program": "dft", "energy_above_hull_meV_per_atom": 40, "magnetic_order": "ferrimagnetic"}, "notes_on_the_results": {"notes": ["The expansion isn't settled, since in at least one of its runs a moment ended 0.4 μB from its value in the relaxed crystal, because either the moments are delicate or that run settled in another magnetic state."]}, "run_times": {"this_calculation": ["The learned potential PET-OMat, relaxation, and quasi-harmonic phonons in supercells (28-atom unit cell): 2.8 min on 4 vCPUs (Intel Xeon).", "r²SCAN single point, 7 runs (28 atoms, 5×5×5 k-mesh, spin-polarised): 17 to 40 s each on 16 vCPUs, summing to 3.1 min.", "Together these used 61 vCPU-minutes."]}}